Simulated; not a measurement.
{"formula": "LaCo2SbAs", "space_group": "P4/nmm", "property": "magnetocrystalline anisotropy and orbital moments", "method": {"name": "r²SCAN with spin–orbit coupling, in the projected form, by second variation, summed by tetrahedra", "program": "dft", "known_error": "On 20 ferromagnetic metals in our tests, given their measured structures and orders, it had the measured easy direction for 16 and the anisotropy constant within a factor of two for 10, but another order can reverse its sign. r²SCAN has no unique form for spins that can tilt. On 60 random magnets with small cells, in the DFT code but with smearing, older PAW data and coarser k-meshes, the spin–orbit part in its multicollinear form, which we trust less, differed from the projected form's by a median of 21%, and had the other sign for 6. In the projected form, second variation came within 10% of self-consistent runs for 56 of the 58 of those that had both."}, "notes": ["The anisotropy is for 0 K, and includes the dipolar energy. We haven't tested the orbital moments against measurements.", "An element's sites are numbered as they come in the structure.", "The remaining notes are on the crystal's structure and ground state.", "r²SCAN puts the magnetic metals Cr, Fe and Co too low in energy beside many of their compounds, so one that has been made can seem unstable, most of all where that element is among its competing phases.", "r²SCAN can give a metal moments that are too large, or that the real one lacks, and can choose the wrong order."], "caution": "The crystal's structure or ground state is in some doubt; see the notes after the results.", "structure": {"origin_choice": 2, "cell": {"a": 4.349, "c": 9.833}, "sites": [["La", "2c", 0.25, 0.25, 0.2677], ["Co", "2a", 0.75, 0.25, 0], ["Co", "2c", 0.25, 0.25, 0.5971], ["Sb", "2c", 0.25, 0.25, 0.8593], ["As", "2b", 0.75, 0.25, 0.5]], "relaxed_in": "r²SCAN", "starting_structure": "a calculated one from the Open Quantum Materials Database"}, "values": {"anisotropy_constant_MJ_per_m3": 0.3, "anisotropy_energy_meV_per_magnetic_atom": 0.17, "easy_axis": "c", "hard_axis": "[110]", "direction_is_clear_of_the_k_point_error": true, "spin_magnetisation_T": 0.17, "orbital_moments_μB": {"spins along c": {"Co1": 0.093, "Co2": 0.003}, "spins along [1 −1 0]": {"Co1": 0.102, "Co2": 0.002}}}, "ground_state": {"method": "r²SCAN", "program": "dft", "energy_above_hull_meV_per_atom": 137, "magnetic_order": "ferromagnetic", "kind_of_order_is_decided_in_this_method": false}, "notes_on_the_results": {"notes": ["Spin–orbit coupling is added to the collinear state by second variation. In r²SCAN the spin moments within atomic spheres are Co1 1.50, Co2 −0.03 μB.", "The easiest direction is c. Spins along [1 −1 0] cost 0.173 meV per magnetic atom more, and along [110], the hardest, 0.270. The barrier between the first two is K = 0.299 MJ/m³, to within about 0.032 from the k-points and how they are summed. The order has less symmetry than the crystal, and these directions are for one of its domains.", "In meV per magnetic atom, the energy along [1 −1 0] less that along c is made of +0.209 from spin–orbit coupling in second variation with smearing, −0.019 from removing the smearing and −0.016 from the dipolar fields between the atoms (without a sample's shape). Half the change in each element's spin–orbit energy is La +0.013, Co −0.103, Sb +0.266, As +0.028. That splits what two elements cause together equally between them, and would add up to the first part if second order were exact.", "Orbital moments are means over a site's atoms, projected on orthogonalised (Löwdin) atomic orbitals, in second variation, and positive where parallel to the atom's spin.", "The anisotropy field 2|K|/M would be 4.3 T and the hardness 3.51, but no field, magnetic hardness or energy product is given as a value where μ₀M is under 0.2 T.", "The dipolar part is summed over the spin density of the run without spin–orbit coupling. It leaves out each atom's field on itself, taking an atom to be all the points that lie nearest to it. With touching spheres as the atoms, it would be −0.015 meV per magnetic atom, in place of −0.016.", "In its projected form, r²SCAN sees the spin density only along the direction that is being tested, so a tilt of the spins away from that direction has no exchange field.", "The finest k-mesh has 1,152 points. The directions' energies are summed on it by tetrahedra, which have no smearing but converge more slowly with the k-mesh. The density, the spin and orbital moments and the elements' shares have a Gaussian smearing of 0.1 eV. The PAW data and the cutoff, of 561 eV, are the defaults of the DFT code.", "The remaining notes are on the crystal's structure and ground state.", "The magnetic order is undecided, since the lowest states are too close to rank with confidence.", "A distortion to a lower symmetry strains the crystal by up to 1.1%, which is averaged out in the structure that is given."]}, "run_times": {"this_property": ["r²SCAN single point (20 atoms, 144 k-points, spin-polarised): 85 s on 8 vCPUs (Intel Xeon).", "NumPy and SciPy, dipolar sum over the spin density: 13 s on 8 vCPUs (Intel Xeon).", "r²SCAN single point with force-theorem magnetic anisotropy, continued from the converged state (20 atoms, 144 k-points, 1,152-point k-mesh for the non-self-consistent bands, spin-polarised): 18 min on 8 vCPUs (Intel Xeon).", "Together these used 2.6 vCPU-hours."]}}